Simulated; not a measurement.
{"formula": "KCuThSeS2", "space_group": "Cmcm", "property": "spin–orbit splittings at the band edges", "method": {"name": "r²SCAN with spin–orbit coupling", "program": "dft", "known_error": "In our tests on 11 semiconductors with no atom heavier than tellurium, r²SCAN's split-off energies were typically 5% under the measured ones (in Carrier and Wei, arXiv:cond-mat/0403409), while its gaps are usually too narrow, and its spin splittings have had only one test against measurement (Sakano et al., arXiv:1205.3005)."}, "notes": ["The bands, and so the gap, were made self-consistent with spin–orbit coupling, with no atom moved.", "The crystal has an inversion, which with time reversal keeps every level twofold, so no band's spins are split.", "Coordinates of k are in the reciprocal axes of the conventional cell.", "The remaining notes are on the crystal's structure and ground state.", "r²SCAN+rVV10 puts Cu's and Ag's filled d levels too high, so such a compound's gap is typically 0.6 to 1.1 eV too narrow, and can close."], "structure": {"cell": {"a": 4.097, "b": 14.015, "c": 10.794}, "sites": [["K", "4c", 0, 0.2436, 0.25], ["Cu", "4c", 0, 0.5289, 0.25], ["Th", "4a", 0, 0, 0], ["Se", "4c", 0, 0.9236, 0.25], ["S", "8f", 0, 0.378, 0.5738]], "relaxed_in": "r²SCAN+rVV10", "starting_structure": "a calculated one from the Open Quantum Materials Database"}, "values": {"r²SCAN_gap_without_the_coupling_eV": 2.14, "r²SCAN_gap_with_the_coupling_eV": 2.12, "valence_top_at": "Γ", "conduction_bottom_at": "zone-boundary point k = (0, 1, 0)", "valence_spin_splitting_meV": 0, "valence_spin_splitting_coefficient_α_eV_Å": 0, "conduction_spin_splitting_meV": 0, "conduction_spin_splitting_coefficient_α_eV_Å": 0}, "ground_state": {"method": "r²SCAN+rVV10", "program": "dft", "energy_above_hull_meV_per_atom": 5, "magnetic_order": "none"}, "notes_on_the_results": {"notes": ["Without the coupling, neither edge is a threefold level that lies clear of the other bands, so no split-off energy is given."]}, "run_times": {"this_property": ["r²SCAN single point, 2 runs (12 atoms): 17 s (48 k-points) and 30 s (144 k-points) on 4 vCPUs (Intel Xeon).", "r²SCAN single point with band energies, 2 runs (12 atoms, 48 k-points): 17 s (bands at 52 k-points) and 18 s (bands at 8 k-points) on 4 vCPUs.", "r²SCAN+SOC single point with band energies (12 atoms, 48 k-points, with a search for the band edges over many further k-points): 34 s on 16 vCPUs (Intel Xeon).", "Together these used 15 vCPU-minutes."]}}